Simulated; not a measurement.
{"formula": "YBS3", "space_group": "P2_1/c", "property": "lattice thermal conductivity", "of": {"temperature_K": 300}, "method": {"name": "the phonons' Boltzmann equation with three-phonon, four-phonon and isotope scattering, and wave-like tunnelling between branches, on forces from r²SCAN", "program": "The DFT code, phono3py 4.13 and FourPhonon 1.3, with our own scripts for the force constants", "known_error": "In our test of r²SCAN near 300 K on 44 crystals that are bonded in three dimensions, it lay typically 13% above single crystals' measured values and 50% above polycrystals', and one in ten was off by a factor of 2."}, "notes": ["The crystal is taken as perfectly ordered, and any mixing of its elements on one kind of site, as in a solid solution, would usually lower the conductivity, and greatly if their masses differ widely.", "The conductivity is a mean over directions, for the perfect lattice as it is at 0 K, whether or not that survives to this temperature.", "The force constants were fitted to the forces in 70 randomly displaced supercells, with Born charges found by perturbation theory with r²SCAN.", "The strongest bonds set the cubic forces' share, which says little of a loosely held atom.", "The carriers' medians are weighted by the heat that each mode carries, and that of the free path needn't be the product of the other two. These medians follow whichever modes still carry the heat, so more scattering can raise them.", "Branches are counted from the lowest at each wavevector.", "The phonons' mesh has 315 wavevectors, and a listed mode's share of the heat is that of all its equivalent wavevectors together. The modes nearest Γ also stand for the longer waves that the mesh misses, so their shares, and those of the lowest frequencies, depend on the mesh.", "Tunnelling between branches is in the conductivity, and is left out of the shares of the heat and of the medians.", "An element's sites are numbered in the order in which the structure lists them.", "Wavevectors q are in the reciprocal axes of the conventional cell.", "The remaining notes are on the crystal's structure and ground state.", "The gap in r²SCAN is typically 20 to 30% too narrow, by our tests."], "structure": {"cell": {"a": 6.262, "b": 7.133, "c": 10.463, "beta": 124.07}, "sites": [["Y", "4e", 0.2028, 0.1282, 0.2474], ["B", "4e", 0.1972, 0.6521, 0.0936], ["S", "4e", 0.0617, 0.1973, 0.9321], ["S", "4e", 0.2756, 0.6855, 0.9523], ["S", "4e", 0.3843, 0.0041, 0.7551]], "relaxed_in": "r²SCAN", "starting_structure": "a calculated one from the Alexandria database"}, "values": {"conductivity_W_per_m_K": 2.3, "conductivity_by_axis_W_per_m_K": {"a": 2.1, "b": 2.6, "c": 2.4}, "principal_conductivities_W_per_m_K": [2.0, 2.4, 2.6], "isotopically_pure_conductivity_W_per_m_K": 2.4, "conductivity_in_100_nm_grains_W_per_m_K": 1.7, "conductivity_by_axis_within_one_100_nm_grain_W_per_m_K": {"a": 1.5, "b": 1.8, "c": 1.9}, "frequency_below_which_heat_is_carried_in_100_nm_grains_cm-1": {"50%": 57, "90%": 151}, "percent_of_heat_by_the_lowest_three_branches_in_100_nm_grains": 70, "lattice_thermal_diffusivity_mm2_per_s": 1.3, "isochoric_heat_capacity_MJ_per_m3_K": 1.74, "heat_carriers": {"median_free_path_nm": 28, "median_speed_km_per_s": 2.9, "median_lifetime_ps": 8.9, "percent_of_heat_capacity_that_carries_half_the_heat": 0.6}, "frequency_below_which_heat_is_carried_cm-1": {"50%": 49, "90%": 128}, "percent_of_heat_by_frequency_cm-1": {"0 to 40": 38, "40 to 60": 28, "60 to 80": 14, "80 to 100": 6, "100 to 120": 4, "120 to 140": 2, "140 to 160": 3, "160 to 180": 2, "over 180": 4}, "percent_of_heat_by_branch": {"1": 25, "2": 26, "3": 27, "4": 3, "5": 2, "6": 1, "7 to 60": 16}, "modes_that_carry_the_most_heat": [{"branch": 3, "at": "q = (0, 1/7, 0)", "equivalent_wavevectors": 2, "frequency_cm-1": 36, "speed_km_per_s": 5.3, "lifetime_ps": 35, "percent_of_heat": 5.7}, {"branch": 3, "at": "q = (1/9, 0, −1/5)", "equivalent_wavevectors": 2, "frequency_cm-1": 40, "speed_km_per_s": 5.6, "lifetime_ps": 18, "percent_of_heat": 3.2}, {"branch": 3, "at": "q = (1/9, 1/7, −1/5)", "equivalent_wavevectors": 4, "frequency_cm-1": 54, "speed_km_per_s": 5.2, "lifetime_ps": 10, "percent_of_heat": 2.8}, {"branch": 3, "at": "q = (1/9, 1/7, 0)", "equivalent_wavevectors": 4, "frequency_cm-1": 55, "speed_km_per_s": 5.3, "lifetime_ps": 9.8, "percent_of_heat": 2.7}, {"branch": 2, "at": "q = (1/9, 0, 0)", "equivalent_wavevectors": 2, "frequency_cm-1": 25, "speed_km_per_s": 3.4, "lifetime_ps": 38, "percent_of_heat": 2.5}, {"branch": 1, "at": "q = (1/9, 1/7, −1/5)", "equivalent_wavevectors": 4, "frequency_cm-1": 27, "speed_km_per_s": 2.9, "lifetime_ps": 29, "percent_of_heat": 2.4}, {"branch": 2, "at": "q = (0, 1/7, 0)", "equivalent_wavevectors": 2, "frequency_cm-1": 24, "speed_km_per_s": 3.5, "lifetime_ps": 31, "percent_of_heat": 2.2}, {"branch": 2, "at": "q = (1/9, 1/7, −1/5)", "equivalent_wavevectors": 4, "frequency_cm-1": 32, "speed_km_per_s": 3.4, "lifetime_ps": 18, "percent_of_heat": 2.0}], "heat_capacity_weighted_anharmonic_linewidth_percent_of_frequency": 1.9, "cubic_forces_at_classical_thermal_displacements_percent_of_harmonic": 16, "four_phonon_percent_of_heat_carrying_phonons_scattering": 5, "tunnelling_percent_of_conductivity": 9}, "ground_state": {"method": "r²SCAN", "program": "dft", "energy_above_hull_meV_per_atom": 28, "magnetic_order": "none"}, "notes_on_the_results": {"notes": ["The direction of the lowest principal value lies 1° from the normal to b and c.", "The conductivity would be 5% higher without four-phonon scattering, and unchanged in the relaxation-time approximation.", "Our own correction for the longest sound waves, which phono3py's mesh samples poorly, gives 16% of the conductivity.", "The grains' walls are taken to scatter every phonon. The conductivity in grains includes 0.21 W/(m K) of tunnelling, which was calculated again with the walls' scattering added to the modes' widths. The values by axis within one grain include tunnelling.", "Tunnelling isn't calculated again for the mean values without four-phonon scattering and with one isotope of each element, but is held at 0.21 W/(m K).", "By the fitted force constants, the lowest optical mode at Γ is 84 cm⁻¹, with 75% of its kinetic energy on Y and 24% on S (10% on S3); and the lowest mode of the waves that double the cell, at q = (1/2, 1/2, 1/2), is 56 cm⁻¹, with 66% of its kinetic energy on Y and 33% on S (12% on S3 and 11% on S1). A mode can be low because its atoms are heavy, so these shares needn't show which atom is held most loosely.", "A separate calculation of its harmonic spectrum, by frozen waves, found no imaginary mode at its own wavevectors."]}, "run_times": {"this_property": ["Drawing of randomly displaced supercells: 2 s on 4 vCPUs (AMD EPYC).", "r²SCAN single point, 74 runs: from 6 s (60 atoms, 6 k-points) to 38 s (100 atoms, 12 k-points) on 16 vCPUs (AMD EPYC), summing to 17 min.", "r²SCAN DFPT permittivity and Born charges with their ground state (20 atoms, 36 k-points, further k-points of its own for the field's response): 17 s on 16 vCPUs (AMD EPYC).", "phono3py and FourPhonon, phonon Boltzmann transport with three-phonon scattering and randomly sampled four-phonon processes, after a fit of force constants to given forces (20 atoms, 315 three-phonon q-points): 6.8 min on 16 vCPUs (AMD EPYC).", "Together these used 6.4 vCPU-hours."]}}